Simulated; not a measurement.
{"formula": "Ti2Cu3", "space_group": "I4/mmm", "property": "a calculation that gave no result", "of": {"calculation": "magnetocrystalline anisotropy", "settings": {"functional": "r2SCAN", "self-consistent": false}}, "method": {"name": "magnetocrystalline anisotropy, for the crystal as relaxed in r²SCAN", "program": "dft"}, "notes": ["The remaining notes are on the crystal's structure and ground state.", "A real form can lie above another if it is made at high pressure or temperature. DFT can also misrank two forms, as r²SCAN puts rutile above anatase, and hcp Co above bcc.", "r²SCAN can give a metal moments that are too large, or that the real one lacks, and can choose the wrong order."], "caution": "The crystal's structure or ground state is in some doubt; see the notes after the results.", "structure": {"cell": {"a": 3.099, "c": 14.207}, "sites": [["Ti", "4e", 0, 0, 0.3952], ["Cu", "2a", 0, 0, 0], ["Cu", "4e", 0, 0, 0.2062]], "relaxed_in": "r²SCAN", "starting_structure": "a calculated one from the Materials Project"}, "ground_state": {"method": "r²SCAN", "program": "dft", "energy_above_hull_meV_per_atom": 40, "magnetic_order": "antiferromagnetic", "kind_of_order_is_decided_in_this_method": false}, "notes_on_the_results": {"notes": ["The anisotropy is not settled, since the spins' response to spin–orbit coupling could not be solved.", "The remaining notes are on the crystal's structure and ground state.", "Another structure of this formula, a measured one (COD 1525232) in space group P4/nmm, lies 38 meV per atom below the crystal.", "The magnetic order is undecided, since the lowest states are too close to rank with confidence."]}, "run_times": {"this_calculation": ["r²SCAN single point with force-theorem magnetic anisotropy, stopped by an error (10 atoms, 288 k-points, spin-polarised): 34 s on 16 vCPUs (AMD EPYC)."]}}